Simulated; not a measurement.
{"material": "amorphous SiO₂/largely crystalline HfO₂ with an oxide layer of 75% B and 25% Ce", "family": "dipole layers between amorphous silica and largely crystalline hafnia", "design": {"dopant": "B", "codopant": "Ce", "share": 25}, "added_cations_1e14_per_cm2": {"B": 5.44, "Ce": 1.81}, "method": "Learned potentials made this structure. NEP89 quenched the two films, and PET-MAD relaxed them, and then, with every mass set to 25 u, melted the middle of the stack at 5000 K, held it at 3200 K for 4.5 ps, cooled it to 1400 K in 9 ps and then to 100 K, and relaxed it. r²SCAN at 500 eV (PAW, Γ point, dipole correction) then relaxed it for up to 12 steps, towards 0.12 eV/Å. Atoms tagged 0 stayed where the potentials put them, and those tagged 2 moved as one body. The undoped stacks' and crystalline oxides' values were calculated beforehand in the DFT code, with the same PAW files. A threshold shift is the vacuum step of a blank, which is the same stack with a layer of HfO₂, less this stack's.", "check_against_measurements": "This method missed its check: for six elements, differences between mean shifts were 0.32 V off, where 0.25 was allowed and predicting no change gives 0.44. That supports a large change's direction, and not its size. The other quantities are unchecked. No measured shift was compared for B. No measured shift was compared for Ce.", "limits": "There is no silicon channel, gate metal or fixed charge, and the layer was put at the interface by hand. The potentials have no explicit long-range electrostatics. PET-MAD's energies favour large dipoles more than r²SCAN's do, so it probably exaggerates differences between layers. The slab's free faces can set its gap. The melt's height is fixed by an assumed volume for each oxide, which the added thickness mostly repeats.", "note": "This is one small glass. Its step scatters from glass to glass by 0.6 to 1.2 V, depending on the layer, so only the mean of many is a prediction. A state's shares are as the DFT code divides it among the atoms, and another division would give other shares.", "zero_of_the_shifts": "The blank only adds HfO₂ to HfO₂, which should shift nothing, yet its vacuum step lies 0.26 ± 0.05 V from that of the stack with no layer, for an unknown cause. So the zero of these shifts is unsure by about that much, and those from the blank were mostly more negative than the measured ones.", "threshold_shift_of_all_cells_V": {"mean": -0.508, "standard_error": 0.073, "cells": 122, "mean_from_the_stack_with_no_layer": -0.241}, "r2SCAN": {"vacuum_step_hafnia_less_silica_eV": -1.251, "slab_gap_eV": 1.215, "highest_filled_state_shares": {"O": 0.93, "Si": 0.0, "Hf": 0.03, "B": 0.02, "Ce": 0.02}, "lowest_empty_state_shares": {"O": 0.03, "Si": 0.0, "Hf": 0.0, "B": 0.0, "Ce": 0.96}, "threshold_shift_V": -0.371, "largest_force_left_eV_per_angstrom": 0.405, "dopants": {"B": {"effective_coordination_number": 3.12, "oxygen_bond_angstrom": 1.391, "share_of_its_oxygens_on_Si": 0.16, "share_of_its_oxygens_on_Hf": 0.68}, "Ce": {"effective_coordination_number": 4.67, "oxygen_bond_angstrom": 2.233, "share_of_its_oxygens_on_Si": 0.0, "share_of_its_oxygens_on_Hf": 0.67}}, "Si_O_Si_bridges": 46, "oxygens_on_one_Si": 4, "O_O_bonds": 0}, "structure_from_the_learned_potentials": {"cell_angstrom": [10.5, 10.5, 29.0], "elements": "O Si O Si O O O Si Si Si Si O O O O O O O Si O O O O O O O O Si Si O O O Si Si Si Si O O O O O Si O Si Si O O Si O O O Si Si Si O O Si O O O O O O O O O O Si Si O O Si O O O O Hf O Hf O Hf O O O O O O O Hf O O O O Hf O Hf Hf Hf Hf Hf O O O O O O O O Hf Hf O O O O O O O O Hf Hf O O Hf O Hf O O Hf O Hf O Hf O O Hf O Hf O Hf Hf O Hf O O B O O O B O O B B O Ce O B O O Ce O O O B O", "tags": "111000110111011110001100110111010010110011110001111000000001000001000001122112111111121221121221221122221211112111222112122222222112112122121122111111111111111111111", "positions_angstrom": [[7.666, 6.017, 12.843], [3.623, 2.0, 12.03], [6.59, 2.428, 9.993], [8.991, 2.382, 6.47], [5.299, 9.043, 7.369], [9.316, 6.219, 5.384], [2.822, 0.701, 12.728], [9.082, 1.163, 11.62], [4.609, 7.704, 7.952], [2.358, 4.631, 11.535], [6.434, 2.506, 11.609], [1.935, 10.272, 10.404], [9.418, 9.768, 7.731], [1.004, 4.291, 12.325], [6.935, 5.434, 9.644], [2.794, 6.218, 11.546], [4.416, 4.973, 9.747], [3.86, 3.095, 8.257], [1.38, 1.75, 6.829], [6.755, 5.609, 5.376], [3.36, 3.579, 12.335], [4.242, 7.723, 9.531], [10.026, 8.776, 5.383], [5.055, 3.831, 6.117], [6.113, 4.097, 11.787], [8.835, 1.101, 10.003], [8.08, 2.36, 7.824], [3.965, 7.311, 11.102], [8.974, 5.876, 11.929], [9.742, 7.311, 12.216], [10.437, 7.407, 7.581], [7.744, 1.827, 12.28], [5.292, 5.45, 6.05], [2.692, 6.386, 6.401], [2.653, 0.876, 9.483], [8.342, 5.941, 9.009], [5.367, 6.606, 11.487], [9.324, 5.714, 10.274], [0.071, 2.704, 6.742], [8.96, 0.892, 5.765], [2.017, 4.316, 9.95], [2.405, 9.812, 11.893], [9.241, 4.278, 12.294], [10.193, 8.764, 11.665], [9.948, 10.167, 6.233], [8.339, 5.241, 7.569], [8.464, 3.611, 5.551], [7.564, 1.517, 9.087], [9.319, 10.11, 12.054], [1.103, 9.048, 12.44], [5.183, 1.642, 12.148], [4.161, 2.634, 6.735], [5.199, 0.071, 7.884], [8.218, 5.172, 5.95], [0.951, 0.298, 6.23], [2.693, 2.35, 6.063], [10.4, 7.28, 5.95], [2.547, 5.174, 7.494], [3.906, 0.121, 8.862], [10.268, 8.675, 10.026], [8.208, 7.57, 8.85], [5.4, 6.366, 7.417], [3.919, 6.022, 5.366], [6.625, 0.3, 8.591], [1.715, 1.569, 8.392], [3.181, 1.982, 10.491], [4.995, 1.237, 6.758], [9.597, 8.398, 8.581], [3.162, 4.442, 8.822], [3.12, 7.67, 7.295], [1.366, 6.71, 5.549], [5.742, 5.253, 10.673], [0.051, 8.285, 17.815], [1.832, 9.741, 23.629], [1.833, 6.243, 23.634], [5.147, 8.386, 14.751], [3.67, 4.718, 19.621], [1.83, 2.741, 23.63], [6.552, 9.635, 18.54], [5.073, 6.019, 14.143], [3.944, 1.043, 19.496], [8.437, 3.97, 15.182], [5.701, 3.25, 14.468], [2.624, 6.347, 19.815], [2.86, 2.805, 20.08], [4.237, 4.494, 21.62], [2.809, 9.847, 19.654], [9.486, 4.499, 21.619], [2.982, 7.992, 23.205], [5.334, 9.764, 20.063], [2.357, 8.146, 17.826], [9.49, 7.991, 21.62], [5.099, 8.123, 17.927], [2.979, 0.992, 23.202], [6.758, 0.994, 21.816], [6.294, 6.298, 17.949], [0.396, 9.741, 22.1], [5.647, 6.243, 22.104], [3.764, 7.96, 19.555], [9.354, 8.074, 19.492], [9.483, 0.998, 21.617], [1.512, 4.494, 21.815], [9.523, 9.745, 23.568], [9.521, 2.746, 23.57], [5.238, 6.317, 19.965], [9.525, 6.243, 23.576], [8.308, 2.706, 19.882], [7.658, 7.813, 18.376], [1.281, 10.082, 18.204], [9.411, 4.306, 19.318], [6.762, 4.495, 21.814], [8.093, 9.716, 19.898], [0.444, 2.833, 19.722], [4.145, 1.576, 15.378], [4.233, 0.993, 21.62], [7.084, 6.243, 23.633], [4.274, 9.744, 23.578], [9.087, 3.537, 17.452], [6.842, 2.881, 18.322], [8.228, 0.994, 23.202], [0.131, 9.726, 19.982], [4.274, 6.241, 23.573], [8.233, 7.992, 23.204], [1.517, 7.993, 21.814], [2.979, 4.491, 23.204], [7.08, 2.745, 23.631], [6.764, 7.992, 21.816], [5.643, 2.744, 22.104], [7.083, 9.742, 23.63], [9.148, 0.906, 19.479], [7.459, 0.934, 18.167], [5.645, 9.742, 22.105], [5.421, 2.648, 19.755], [10.495, 2.829, 15.663], [0.394, 2.744, 22.101], [10.06, 6.2, 19.808], [8.231, 4.494, 23.203], [1.508, 0.992, 21.813], [2.786, 5.365, 16.599], [0.396, 6.244, 22.104], [10.334, 2.167, 12.008], [6.813, 4.967, 14.387], [4.239, 7.999, 21.623], [4.27, 2.743, 23.572], [1.81, 2.816, 19.067], [4.446, 5.212, 17.782], [5.699, 2.779, 16.761], [3.485, 7.02, 15.612], [10.364, 3.549, 12.202], [3.619, 8.722, 11.853], [10.183, 0.648, 17.848], [4.613, 7.079, 14.772], [9.316, 3.475, 16.053], [2.632, 3.956, 15.329], [4.006, 9.463, 16.102], [7.399, 4.862, 18.844], [5.187, 2.535, 15.488], [2.018, 10.306, 16.245], [1.057, 6.295, 16.944], [1.925, 2.059, 15.724], [2.102, 4.007, 18.232], [6.775, 5.958, 16.14], [2.166, 1.556, 18.293], [1.146, 7.491, 17.51], [4.849, 0.234, 17.789]]}, "structure_after_r2SCAN": {"cell_angstrom": [10.5, 10.5, 29.0], "elements": "O Si O Si O O O Si Si Si Si O O O O O O O Si O O O O O O O O Si Si O O O Si Si Si Si O O O O O Si O Si Si O O Si O O O Si Si Si O O Si O O O O O O O O O O Si Si O O Si O O O O Hf O Hf O Hf O O O O O O O Hf O O O O Hf O Hf Hf Hf Hf Hf O O O O O O O O Hf Hf O O O O O O O O Hf Hf O O Hf O Hf O O Hf O Hf O Hf O O Hf O Hf O Hf Hf O Hf O O B O O O B O O B B O Ce O B O O Ce O O O B O", "tags": "111000110111011110001100110111010010110011110001111000000001000001000001122112111111121221121221221122221211112111222112122222222112112122121122111111111111111111111", "positions_angstrom": [[7.602, 6.472, 12.441], [3.602, 2.128, 12.054], [6.528, 2.38, 10.018], [8.991, 2.382, 6.47], [5.299, 9.043, 7.369], [9.316, 6.219, 5.384], [2.863, 0.789, 12.754], [9.061, 1.228, 11.62], [4.609, 7.704, 7.952], [2.24, 4.737, 11.484], [6.428, 2.574, 11.629], [1.903, 10.413, 10.442], [9.418, 9.768, 7.731], [0.862, 4.464, 12.266], [6.917, 5.495, 9.625], [2.675, 6.319, 11.458], [4.399, 4.99, 9.728], [3.86, 3.095, 8.257], [1.38, 1.75, 6.829], [6.755, 5.609, 5.376], [3.197, 3.679, 12.31], [4.284, 7.723, 9.534], [10.026, 8.776, 5.383], [5.055, 3.831, 6.117], [6.163, 4.159, 11.723], [8.817, 1.149, 10.01], [8.08, 2.36, 7.824], [3.909, 7.364, 11.093], [8.997, 6.026, 11.839], [9.907, 7.348, 12.199], [10.437, 7.407, 7.581], [7.713, 1.846, 12.294], [5.292, 5.45, 6.05], [2.692, 6.386, 6.401], [2.692, 0.936, 9.485], [8.342, 5.941, 9.009], [5.234, 6.546, 11.544], [9.378, 5.73, 10.225], [0.071, 2.704, 6.742], [8.96, 0.892, 5.765], [1.98, 4.32, 9.917], [2.414, 9.916, 11.898], [9.098, 4.456, 12.356], [10.24, 8.839, 11.659], [9.948, 10.167, 6.233], [8.339, 5.241, 7.569], [8.464, 3.611, 5.551], [7.54, 1.528, 9.089], [9.358, 10.185, 12.052], [1.126, 9.158, 12.464], [5.16, 1.872, 12.352], [4.161, 2.634, 6.735], [5.199, 0.071, 7.884], [8.218, 5.172, 5.95], [0.951, 0.298, 6.23], [2.693, 2.35, 6.063], [10.4, 7.28, 5.95], [2.547, 5.174, 7.494], [3.906, 0.121, 8.862], [10.276, 8.719, 10.019], [8.208, 7.57, 8.85], [5.4, 6.366, 7.417], [3.919, 6.022, 5.366], [6.625, 0.3, 8.591], [1.715, 1.569, 8.392], [3.313, 2.013, 10.486], [4.995, 1.237, 6.758], [9.597, 8.398, 8.581], [3.162, 4.442, 8.822], [3.12, 7.67, 7.295], [1.366, 6.71, 5.549], [5.721, 5.281, 10.642], [-0.098, 9.972, 17.379], [1.699, 11.446, 23.152], [1.7, 7.948, 23.157], [5.134, 10.078, 14.486], [3.539, 6.421, 19.134], [1.698, 4.446, 23.153], [6.39, 11.327, 18.018], [5.084, 7.74, 13.825], [3.837, 2.751, 19.028], [7.777, 5.005, 15.098], [5.128, 4.835, 14.212], [2.486, 8.035, 19.346], [2.735, 4.531, 19.634], [4.104, 6.199, 21.143], [2.688, 11.526, 19.213], [9.354, 6.204, 21.142], [2.85, 9.697, 22.728], [5.219, 11.47, 19.577], [2.212, 9.831, 17.353], [9.358, 9.696, 21.143], [4.956, 9.796, 17.46], [2.847, 2.697, 22.725], [6.625, 2.699, 21.34], [6.161, 7.992, 17.492], [0.264, 11.446, 21.623], [5.515, 7.948, 21.627], [3.637, 9.654, 19.074], [9.178, 9.77, 19.024], [9.351, 2.703, 21.14], [1.379, 6.199, 21.338], [9.39, 11.45, 23.091], [9.388, 4.451, 23.093], [5.105, 7.993, 19.483], [9.392, 7.948, 23.099], [8.105, 4.39, 19.452], [7.516, 9.502, 17.873], [1.13, 11.74, 17.825], [9.213, 6.011, 18.934], [6.629, 6.2, 21.337], [7.929, 11.425, 19.379], [0.313, 4.551, 19.301], [3.755, 3.068, 15.076], [4.1, 2.698, 21.143], [6.951, 7.948, 23.156], [4.141, 11.449, 23.101], [8.991, 5.129, 17.112], [6.69, 4.582, 17.792], [8.096, 2.699, 22.725], [-0.046, 11.424, 19.521], [4.141, 7.946, 23.096], [8.1, 9.697, 22.727], [1.384, 9.698, 21.337], [2.847, 6.196, 22.727], [6.948, 4.45, 23.154], [6.631, 9.697, 21.339], [5.511, 4.449, 21.627], [6.95, 11.447, 23.153], [8.976, 2.629, 19.004], [7.306, 2.652, 17.654], [5.512, 11.447, 21.628], [5.311, 4.339, 19.293], [10.12, 4.427, 15.139], [0.262, 4.449, 21.624], [9.889, 7.908, 19.339], [8.098, 6.199, 22.726], [1.376, 2.698, 21.336], [2.631, 7.097, 16.071], [0.264, 7.949, 21.627], [10.235, 2.336, 11.987], [6.469, 6.283, 14.094], [4.106, 9.704, 21.146], [4.138, 4.448, 23.095], [1.667, 4.517, 18.656], [4.257, 6.982, 17.278], [5.177, 4.386, 16.519], [3.309, 8.742, 15.041], [10.216, 3.712, 12.193], [3.605, 8.823, 11.762], [10.097, 2.417, 17.41], [4.564, 8.809, 14.402], [8.959, 4.865, 15.738], [2.364, 5.604, 14.913], [3.742, 11.221, 15.577], [7.249, 6.548, 18.408], [4.703, 4.098, 15.252], [1.748, 12.009, 15.847], [0.906, 7.986, 16.489], [1.553, 3.803, 15.607], [1.948, 5.631, 17.71], [6.713, 7.389, 15.774], [2.023, 3.211, 17.922], [0.995, 9.182, 17.058], [4.661, 1.87, 17.314]]}, "run_times": ["melt and quench of 2 cells with the learned potential PET-MAD, 64 runs (165 atoms): 2,127 to 4,550 s each on 4 vCPUs (AMD EPYC, Intel Xeon).", "r²SCAN relaxation, 126 runs (165 atoms): 375 to 9,217 s each on 16 vCPUs (AMD EPYC, Intel Xeon).", "HSE06 single point, 3 runs (165 atoms): 893 to 955 s each on 16 vCPUs (Intel Xeon).", "r²SCAN relaxation, with no result as it passed its time limit: 21,604 s on 16 vCPUs (Intel Xeon)."]}